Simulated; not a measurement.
{"material": "amorphous B₁O₀.₆N₀.₆ on monolayer WS₂", "family": "amorphous insulators on monolayer channels", "design": {"channel": "WS2", "host": "B", "guest": null, "share": 0.3, "nitrogen": 0.5}, "what": "one periodic stack of amorphous B₁O₀.₆N₀.₆ and monolayer WS₂, with two interfaces", "formula": "W12B74H8N46O46S24", "method": "A stack is periodic, with one perfect trigonal prismatic sheet of 12 formula units between the two faces of a film of the insulator. The film was melted and quenched alone by the learned potential PET-MAD, with every mass set to 25 u, and four hydrogens on each face, which extra anions balance (two H₂O in an oxide). Restraints kept it within 21 Å, the anions apart, and each hydrogen on an anion near its face. That potential, with D3's dispersion, laid the sheet on the film and set the stack's height. Then r²SCAN+rVV10 relaxed its atoms for up to about eight steps at Γ, and r²SCAN at one other k-point lined up the sheet and the film's middle by the potentials at their atoms. The insulator's edges are medians over 6 cells of the glass alone, which PET-MAD quenched and r²SCAN relaxed. They are from PBE0 with 1/ε∞ of exact exchange, in one snapshot of PET-MAD's zero-point and 300 K vibrations. The sheet is cut from the 2H crystal, as r²SCAN+rVV10 relaxes that. Its edges are the free sheet's in HSE06, each moved as spin–orbit coupling moves r²SCAN's. The code is our DFT code, but for the crystal, the spin–orbit shifts and the glass's ε∞, which are VASP's.", "check_against_measurements": {"summary": "This method failed its check, against 20 barriers for holes by photoemission on MoS₂ and WS₂ of one or more layers. A change of insulator was 1.31 eV off (root mean square), where 0.5 was allowed and predicting no change gives 1.28. The values were 1.0 eV off, and the worst, one each of TiO₂ and ZnO, 2.5 eV. Three changes of channel on silica were 0.95 eV off, against 0.57. Six conduction edges by internal photoemission were from 0.4 eV too low to 1.4 eV too high. These figures are from before hydrogen was tethered to the anions in the melt. The channel's gap, which the barrier for electrons subtracts, is unchecked, as are the density, the permittivity and the bonds.", "properties": {}}, "caveats": ["The barriers rest on the dipoles of the film's faces, which the potential and the assumed amount of hydrogen set, and the standard errors leave that out. The potential feels no long-range field, and nothing keeps a film unpolarised. So a stack's barriers are for the film's middle, between faces whose own can differ by 2 eV. An insulator that is grown on a sheet may meet it quite differently, and its screening of the sheet's gap isn't included.", "A stack has a gap if r²SCAN gives it over 0.3 eV at its one k-point. The others are averaged in, and the mean is unsound if they are the majority.", "By our own rule, a cell is partly crystallised if its cations' strongest Bragg peak is over half a perfect crystal's. Glassy ones have 0.15 to 0.4 of it, and some lie between.", "The hybrid's gaps of these glasses can miss those of real films by about 2 eV either way. Silica's is 9.9 eV against a measured 8.9 (Afanas'ev and Stesmans, 2000).", "The quick quench leaves defects in some films, such as molecules of water, or silicon with under four anions."], "this_stack": {"electron_barrier_ev": 4.409, "hole_barrier_ev": 0.399, "r2scan_gap_at_one_k_point_ev": 0.119}, "mean_of_all_stacks": {"electron_barrier_ev": 2.355, "hole_barrier_ev": 2.454, "percent_with_a_gap": 62.5}, "partly_crystallised": false, "strongest_bragg_peak_of_the_cations": 0.17, "closest_pair_across_without_hydrogen": {"atoms": "S–N", "angstrom": 3.1}, "hydrogens_on_no_anion": 0, "oxygens_with_two_or_more_hydrogens": 0, "quench_ps": 14.7, "structure_from_learned_potential": {"lattice_angstrom": [[10.97, 0.0, 0.0], [-5.485, 9.5, 0.0], [0.0, 0.0, 29.661]], "sites_fractional": [["W", 0.1648, 0.6593, 0.0526], ["S", 0.8321, 0.3264, 0.9998], ["S", 0.8323, 0.3261, 0.1053], ["W", 0.3327, 0.9928, 0.0524], ["S", 0.9982, 0.6591, 0.9999], ["S", 0.9984, 0.6599, 0.1056], ["W", 0.1658, 0.1593, 0.0521], ["S", 0.8321, 0.8256, 0.9993], ["S", 0.8302, 0.8254, 0.1045], ["W", 0.3317, 0.4932, 0.0524], ["S", 0.9993, 0.1599, 0.9995], ["S", 0.9992, 0.1593, 0.1046], ["W", 0.4987, 0.827, 0.0526], ["S", 0.1652, 0.4934, 0.9997], ["S", 0.1654, 0.4929, 0.1051], ["W", 0.4992, 0.3265, 0.0524], ["S", 0.1651, 0.9909, 0.0002], ["S", 0.1665, 0.9936, 0.1045], ["W", 0.6651, 0.659, 0.0522], ["S", 0.3331, 0.3276, 0.9995], ["S", 0.3317, 0.3261, 0.1048], ["W", 0.8317, 0.9923, 0.0521], ["S", 0.4981, 0.661, 0.0001], ["S", 0.4988, 0.6599, 0.105], ["W", 0.6657, 0.1598, 0.0525], ["S", 0.3315, 0.8261, 0.9997], ["S", 0.3318, 0.8267, 0.1051], ["W", 0.8321, 0.4927, 0.0528], ["S", 0.4988, 0.1596, 0.9997], ["S", 0.4986, 0.1598, 0.1051], ["W", 0.9978, 0.8253, 0.0527], ["S", 0.6663, 0.4922, 1.0], ["S", 0.665, 0.4932, 0.1053], ["W", 0.9988, 0.3266, 0.0523], ["S", 0.6653, 0.9932, 0.9997], ["S", 0.6661, 0.9933, 0.1051], ["B", 0.4056, 0.389, 0.7125], ["B", 0.4037, 0.6109, 0.3625], ["B", 0.966, 0.721, 0.3822], ["N", 0.4865, 0.5687, 0.3351], ["B", 0.891, 0.586, 0.8603], ["N", 0.1433, 0.0045, 0.5039], ["B", 0.8946, 0.4942, 0.5482], ["B", 0.2733, 0.027, 0.4886], ["B", 0.9975, 0.8423, 0.2112], ["N", 0.8256, 0.1632, 0.7308], ["N", 0.5512, 0.9936, 0.3195], ["N", 0.1085, 0.2081, 0.4978], ["O", 0.006, 0.0958, 0.5986], ["B", 0.1669, 0.2761, 0.6866], ["O", 0.1667, 0.1196, 0.912], ["B", 0.2347, 0.0913, 0.6584], ["N", 0.647, 0.8078, 0.664], ["B", 0.4549, 0.3024, 0.6383], ["O", 0.9003, 0.2815, 0.804], ["O", 0.4109, 0.3532, 0.377], ["B", 0.4765, 0.9131, 0.7884], ["B", 0.4794, 0.7808, 0.7489], ["N", 0.164, 0.7244, 0.6305], ["B", 0.917, 0.8624, 0.4324], ["B", 0.3919, 0.816, 0.3963], ["N", 0.775, 0.7459, 0.4441], ["O", 0.7813, 0.5636, 0.8896], ["B", 0.6823, 0.4243, 0.595], ["B", 0.1128, 0.7172, 0.2426], ["B", 0.4005, 0.7609, 0.5872], ["N", 0.1287, 0.8499, 0.2292], ["N", 0.5746, 0.9392, 0.7513], ["N", 0.8272, 0.5939, 0.3934], ["N", 0.7513, 0.4647, 0.5522], ["O", 0.8819, 0.4284, 0.4283], ["O", 0.002, 0.5944, 0.2263], ["N", 0.3963, 0.7444, 0.6404], ["B", 0.8445, 0.7573, 0.8244], ["B", 0.2149, 0.9737, 0.2547], ["B", 0.648, 0.8031, 0.5581], ["B", 0.5729, 0.6602, 0.2993], ["B", 0.3266, 0.9285, 0.553], ["O", 0.2375, 0.1769, 0.3297], ["B", 0.8991, 0.4794, 0.6312], ["N", 0.5271, 0.2769, 0.8095], ["O", 0.5382, 0.4399, 0.5195], ["O", 0.3585, 0.1612, 0.6353], ["B", 0.0512, 0.4894, 0.6998], ["B", 0.3574, 0.9817, 0.8493], ["O", 0.2941, 0.5229, 0.3896], ["O", 0.0154, 0.4151, 0.7406], ["O", 0.7639, 0.7567, 0.8603], ["N", 0.8822, 0.8319, 0.6784], ["O", 0.5115, 0.7417, 0.5686], ["N", 0.2826, 0.4072, 0.7043], ["N", 0.5358, 0.3745, 0.5987], ["N", 0.5742, 0.5819, 0.9068], ["O", 0.4441, 0.386, 0.7561], ["O", 0.1702, 0.2697, 0.3891], ["O", 0.2277, 0.1072, 0.2509], ["B", 0.8723, 0.5884, 0.2319], ["O", 0.1899, 0.7054, 0.2784], ["B", 0.5543, 0.3988, 0.7805], ["B", 0.3032, 0.5486, 0.7071], ["O", 0.2736, 0.9875, 0.2979], ["N", 0.76, 0.9027, 0.5877], ["N", 0.3533, 0.1034, 0.8668], ["B", 0.4622, 0.3749, 0.5584], ["B", 0.2547, 0.6904, 0.6572], ["B", 0.5395, 0.1562, 0.7935], ["N", 0.7602, 0.4664, 0.2544], ["B", 0.4911, 0.0463, 0.351], ["O", 0.966, 0.8921, 0.5609], ["N", 0.0281, 0.2411, 0.6702], ["B", 0.101, 0.934, 0.547], ["N", 0.8649, 0.7116, 0.2209], ["N", 0.6862, 0.0215, 0.25], ["N", 0.2494, 0.6378, 0.5685], ["B", 0.0614, 0.0654, 0.4815], ["O", 0.677, 0.5241, 0.7828], ["B", 0.2734, 0.2639, 0.3659], ["B", 0.7368, 0.7657, 0.6867], ["O", 0.3555, 0.7642, 0.4386], ["B", 0.1974, 0.3956, 0.4073], ["B", 0.0458, 0.7393, 0.7978], ["N", 0.4007, 0.3202, 0.8809], ["B", 0.673, 0.754, 0.4736], ["O", 0.1248, 0.3955, 0.4444], ["N", 0.1477, 0.94, 0.6537], ["O", 0.3615, 0.9964, 0.5108], ["B", 0.4185, 0.7047, 0.4646], ["O", 0.553, 0.741, 0.4534], ["N", 0.9477, 0.7135, 0.8319], ["O", 0.5139, 0.1791, 0.3529], ["O", 0.7313, 0.8342, 0.2272], ["O", 0.3163, 0.0789, 0.4431], ["B", 0.2911, 0.1691, 0.892], ["N", 0.6552, 0.62, 0.2713], ["O", 0.6787, 0.6507, 0.7166], ["O", 0.8082, 0.7726, 0.7818], ["N", 0.001, 0.9602, 0.1932], ["N", 0.815, 0.0683, 0.6494], ["B", 0.9086, 0.9628, 0.5805], ["B", 0.9147, 0.2902, 0.7563], ["B", 0.9589, 0.1416, 0.6331], ["B", 0.667, 0.4968, 0.2817], ["N", 0.3986, 0.9524, 0.3872], ["N", 0.9785, 0.5206, 0.5888], ["O", 0.4777, 0.3711, 0.6787], ["B", 0.7709, 0.614, 0.4353], ["B", 0.3463, 0.0118, 0.4149], ["N", 0.7451, 0.5098, 0.4708], ["O", 0.4078, 0.767, 0.7903], ["B", 0.6649, 0.8827, 0.2553], ["N", 0.0127, 0.85, 0.4044], ["B", 0.6363, 0.0819, 0.2822], ["B", 0.4971, 0.4443, 0.344], ["N", 0.457, 0.0154, 0.812], ["N", 0.5896, 0.4111, 0.3194], ["O", 0.6626, 0.2205, 0.2796], ["O", 0.8497, 0.3105, 0.2284], ["B", 0.859, 0.4766, 0.4683], ["N", 0.9301, 0.4851, 0.8543], ["O", 0.7565, 0.425, 0.6318], ["N", 0.4346, 0.7574, 0.3604], ["N", 0.1921, 0.9004, 0.5721], ["B", 0.7598, 0.3332, 0.2537], ["N", 0.442, 0.6768, 0.7157], ["B", 0.0108, 0.8813, 0.6691], ["B", 0.4787, 0.4478, 0.8972], ["B", 0.1309, 0.6223, 0.5926], ["B", 0.8225, 0.4592, 0.3919], ["O", 0.9415, 0.4934, 0.5053], ["B", 0.6241, 0.3098, 0.3405], ["N", 0.1974, 0.5802, 0.6911], ["O", 0.1932, 0.1638, 0.6863], ["O", 0.4169, 0.8961, 0.5719], ["B", 0.1243, 0.7012, 0.317], ["N", 0.0494, 0.6941, 0.3498], ["B", 0.8812, 0.154, 0.6888], ["O", 0.3453, 0.6111, 0.4968], ["B", 0.7169, 0.6411, 0.8871], ["B", 0.9202, 0.3863, 0.8294], ["B", 0.2416, 0.5595, 0.529], ["B", 0.1129, 0.3411, 0.486], ["O", 0.1268, 0.7661, 0.7665], ["B", 0.1702, 0.852, 0.6194], ["B", 0.6756, 0.0845, 0.745], ["B", 0.2562, 0.1063, 0.2971], ["O", 0.134, 0.4225, 0.5234], ["O", 0.6371, 0.1812, 0.761], ["O", 0.9545, 0.9944, 0.4538], ["B", 0.7312, 0.9272, 0.6336], ["B", 0.4422, 0.2406, 0.848], ["B", 0.5207, 0.8481, 0.3238], ["B", 0.7462, 0.7204, 0.2381], ["B", 0.4972, 0.7436, 0.6705], ["O", 0.9465, 0.4779, 0.6735], ["O", 0.7526, 0.3541, 0.3605], ["N", 0.581, 0.7946, 0.292], ["N", 0.2792, 0.847, 0.8675], ["B", 0.6763, 0.4761, 0.514], ["O", 0.6969, 0.7767, 0.5184], ["N", 0.3146, 0.306, 0.5583], ["B", 0.7208, 0.6496, 0.7585], ["B", 0.2107, 0.254, 0.5315], ["H", 0.0897, 0.0537, 0.1906], ["H", 0.9256, 0.3954, 0.2155], ["H", 0.7515, 0.0845, 0.2255], ["H", 0.9125, 0.9586, 0.1835], ["H", 0.2191, 0.8266, 0.8952], ["H", 0.1535, 0.1837, 0.9311], ["H", 0.5466, 0.6484, 0.9215], ["H", 0.2807, 0.7631, 0.8544]]}, "structure_after_r2scan": {"lattice_angstrom": [[10.97, 0.0, 0.0], [-5.485, 9.5, 0.0], [0.0, 0.0, 29.661]], "sites_fractional": [["W", 0.1926, 0.6572, 0.0555], ["S", 0.859, 0.324, 0.0023], ["S", 0.8595, 0.3242, 0.1083], ["W", 0.3599, 0.9903, 0.0555], ["S", 0.026, 0.6573, 0.0025], ["S", 0.0256, 0.657, 0.1084], ["W", 0.1929, 0.1565, 0.0553], ["S", 0.8593, 0.8233, 0.0022], ["S", 0.8573, 0.8221, 0.1077], ["W", 0.3589, 0.4904, 0.0553], ["S", 0.0258, 0.1572, 0.0026], ["S", 0.0258, 0.1573, 0.1078], ["W", 0.5259, 0.8238, 0.0556], ["S", 0.1926, 0.491, 0.0024], ["S", 0.1924, 0.4903, 0.1082], ["W", 0.526, 0.3235, 0.0553], ["S", 0.1933, 0.9892, 0.0029], ["S", 0.1934, 0.9903, 0.1082], ["W", 0.692, 0.6564, 0.055], ["S", 0.3594, 0.3237, 0.0023], ["S", 0.3592, 0.3236, 0.1081], ["W", 0.8587, 0.9896, 0.0552], ["S", 0.5255, 0.6577, 0.0026], ["S", 0.5259, 0.6566, 0.1083], ["W", 0.693, 0.1574, 0.0554], ["S", 0.3595, 0.8237, 0.0026], ["S", 0.3592, 0.8235, 0.1085], ["W", 0.859, 0.4903, 0.0553], ["S", 0.5261, 0.1568, 0.0024], ["S", 0.5265, 0.1574, 0.1083], ["W", 0.0257, 0.8237, 0.0555], ["S", 0.6923, 0.4897, 0.0023], ["S", 0.6923, 0.4903, 0.1082], ["W", 0.0258, 0.3244, 0.0552], ["S", 0.6921, 0.9902, 0.0026], ["S", 0.6931, 0.9907, 0.1084], ["B", 0.3936, 0.3878, 0.7127], ["B", 0.4095, 0.619, 0.3622], ["B", 0.9667, 0.7228, 0.3825], ["N", 0.4927, 0.5765, 0.3348], ["B", 0.8455, 0.5629, 0.862], ["N", 0.1367, 0.0038, 0.5027], ["B", 0.8858, 0.4949, 0.5507], ["B", 0.2654, 0.0227, 0.4874], ["B", 0.0139, 0.853, 0.2139], ["N", 0.8181, 0.1642, 0.7307], ["N", 0.5549, 0.0009, 0.3187], ["N", 0.1069, 0.2099, 0.4957], ["O", 0.9972, 0.0983, 0.5981], ["B", 0.1563, 0.2771, 0.685], ["O", 0.1388, 0.085, 0.9102], ["B", 0.2246, 0.0937, 0.6559], ["N", 0.64, 0.8091, 0.6636], ["B", 0.4461, 0.3057, 0.6385], ["O", 0.8817, 0.2811, 0.804], ["O", 0.4063, 0.3542, 0.374], ["B", 0.473, 0.9079, 0.7882], ["B", 0.4777, 0.7772, 0.7488], ["N", 0.1576, 0.7256, 0.6309], ["B", 0.9119, 0.864, 0.4319], ["B", 0.3952, 0.8225, 0.3954], ["N", 0.7724, 0.7455, 0.4444], ["O", 0.7255, 0.5404, 0.8864], ["B", 0.676, 0.4365, 0.5972], ["B", 0.13, 0.7309, 0.2464], ["B", 0.3929, 0.7591, 0.5868], ["N", 0.1461, 0.8612, 0.2303], ["N", 0.5702, 0.9362, 0.7509], ["N", 0.8321, 0.5956, 0.3955], ["N", 0.7447, 0.471, 0.5544], ["O", 0.8749, 0.4238, 0.4312], ["O", 0.0188, 0.606, 0.2312], ["N", 0.3887, 0.7428, 0.64], ["B", 0.8172, 0.7396, 0.8215], ["B", 0.2335, 0.9892, 0.2539], ["B", 0.6415, 0.802, 0.5581], ["B", 0.5835, 0.6704, 0.3003], ["B", 0.3176, 0.9235, 0.5519], ["O", 0.2439, 0.2126, 0.3177], ["B", 0.892, 0.4876, 0.6336], ["N", 0.5059, 0.2657, 0.8067], ["O", 0.5324, 0.4442, 0.52], ["O", 0.3488, 0.1652, 0.6334], ["B", 0.045, 0.4918, 0.701], ["B", 0.3442, 0.9694, 0.8471], ["O", 0.3005, 0.5318, 0.3897], ["O", 0.01, 0.4143, 0.7416], ["O", 0.727, 0.7412, 0.854], ["N", 0.8753, 0.8342, 0.6766], ["O", 0.5043, 0.7399, 0.5681], ["N", 0.2727, 0.4071, 0.7031], ["N", 0.5286, 0.3845, 0.6001], ["N", 0.5179, 0.5686, 0.8917], ["O", 0.4287, 0.3884, 0.7573], ["O", 0.1655, 0.2809, 0.3816], ["O", 0.2624, 0.1261, 0.2435], ["B", 0.8887, 0.5999, 0.2364], ["O", 0.2113, 0.7246, 0.2816], ["B", 0.5401, 0.3906, 0.7777], ["B", 0.2954, 0.5489, 0.7069], ["O", 0.2753, 0.0084, 0.2993], ["N", 0.7523, 0.903, 0.5876], ["N", 0.331, 0.0878, 0.8628], ["B", 0.455, 0.3795, 0.5589], ["B", 0.2482, 0.6918, 0.6575], ["B", 0.5266, 0.1487, 0.7921], ["N", 0.7746, 0.4775, 0.2575], ["B", 0.494, 0.0534, 0.3504], ["O", 0.9601, 0.8954, 0.5606], ["N", 0.0181, 0.2459, 0.6691], ["B", 0.0936, 0.9339, 0.5461], ["N", 0.8822, 0.7235, 0.2244], ["N", 0.6958, 0.0302, 0.2505], ["N", 0.2409, 0.6352, 0.5685], ["B", 0.0575, 0.0664, 0.4802], ["O", 0.6698, 0.5082, 0.7766], ["B", 0.2712, 0.2784, 0.3589], ["B", 0.7292, 0.7631, 0.6841], ["O", 0.3578, 0.7723, 0.4377], ["B", 0.1981, 0.4023, 0.4047], ["B", 0.016, 0.7113, 0.8026], ["N", 0.3549, 0.2974, 0.8737], ["B", 0.6686, 0.7531, 0.4737], ["O", 0.1252, 0.397, 0.4421], ["N", 0.1415, 0.9419, 0.6521], ["O", 0.3527, 0.9908, 0.5095], ["B", 0.4152, 0.7078, 0.464], ["O", 0.5489, 0.7389, 0.4531], ["N", 0.9143, 0.6927, 0.8347], ["O", 0.5176, 0.1866, 0.3526], ["O", 0.749, 0.8473, 0.2293], ["O", 0.3104, 0.0759, 0.4421], ["B", 0.2601, 0.1443, 0.8877], ["N", 0.6692, 0.6316, 0.2731], ["O", 0.6719, 0.6406, 0.7112], ["O", 0.7952, 0.757, 0.7777], ["N", 0.0166, 0.9713, 0.1952], ["N", 0.8047, 0.0705, 0.6489], ["B", 0.9013, 0.965, 0.58], ["B", 0.9046, 0.2909, 0.7562], ["B", 0.9489, 0.1437, 0.6324], ["B", 0.6796, 0.5078, 0.284], ["N", 0.4012, 0.9579, 0.3856], ["N", 0.9702, 0.5221, 0.5911], ["O", 0.4665, 0.3635, 0.6809], ["B", 0.7705, 0.6146, 0.4366], ["B", 0.3457, 0.013, 0.414], ["N", 0.7411, 0.511, 0.4723], ["O", 0.4099, 0.7623, 0.7917], ["B", 0.678, 0.8933, 0.2567], ["N", 0.0084, 0.8516, 0.4039], ["B", 0.6422, 0.0896, 0.2821], ["B", 0.5004, 0.4504, 0.3434], ["N", 0.448, 0.008, 0.8113], ["N", 0.5975, 0.4199, 0.3205], ["O", 0.6669, 0.2271, 0.2785], ["O", 0.8725, 0.3261, 0.2348], ["B", 0.852, 0.4743, 0.4708], ["N", 0.8882, 0.4632, 0.8603], ["O", 0.7508, 0.4424, 0.6348], ["N", 0.4397, 0.7648, 0.3596], ["N", 0.1833, 0.8968, 0.5708], ["B", 0.7738, 0.344, 0.2571], ["N", 0.4365, 0.6746, 0.7153], ["B", 0.0043, 0.8814, 0.6678], ["B", 0.4279, 0.4299, 0.8857], ["B", 0.1235, 0.6208, 0.593], ["B", 0.8245, 0.46, 0.394], ["O", 0.9325, 0.4896, 0.508], ["B", 0.6291, 0.3179, 0.3421], ["N", 0.1908, 0.5827, 0.692], ["O", 0.1796, 0.1631, 0.6841], ["O", 0.4095, 0.894, 0.5715], ["B", 0.1387, 0.713, 0.3196], ["N", 0.0533, 0.6994, 0.3501], ["B", 0.8728, 0.1577, 0.6877], ["O", 0.3381, 0.617, 0.4961], ["B", 0.6666, 0.6218, 0.8791], ["B", 0.889, 0.3768, 0.8312], ["B", 0.2346, 0.5606, 0.5283], ["B", 0.1124, 0.343, 0.4841], ["O", 0.1023, 0.7333, 0.7735], ["B", 0.1632, 0.8518, 0.6183], ["B", 0.6689, 0.0827, 0.7445], ["B", 0.2711, 0.1328, 0.2911], ["O", 0.1292, 0.4232, 0.5213], ["O", 0.6254, 0.1765, 0.7601], ["O", 0.9489, 0.9963, 0.4525], ["B", 0.7229, 0.9288, 0.6332], ["B", 0.4115, 0.224, 0.8426], ["B", 0.5267, 0.8563, 0.3235], ["B", 0.763, 0.7331, 0.241], ["B", 0.4903, 0.743, 0.6697], ["O", 0.9382, 0.482, 0.6761], ["O", 0.7576, 0.3581, 0.3611], ["N", 0.5911, 0.8042, 0.2925], ["N", 0.269, 0.8344, 0.8657], ["B", 0.6705, 0.4796, 0.5154], ["O", 0.6921, 0.7763, 0.5184], ["N", 0.3078, 0.3084, 0.5584], ["B", 0.7123, 0.6354, 0.7529], ["B", 0.207, 0.2549, 0.5302], ["H", 0.1051, 0.0661, 0.1957], ["H", 0.9532, 0.4155, 0.2266], ["H", 0.7641, 0.0952, 0.2271], ["H", 0.9265, 0.9742, 0.1932], ["H", 0.1966, 0.8094, 0.8901], ["H", 0.112, 0.1459, 0.9255], ["H", 0.4831, 0.637, 0.885], ["H", 0.2668, 0.7516, 0.8502]]}, "definitions": "The barrier for holes is the channel's valence edge less the insulator's, and that for electrons is the insulator's conduction edge less the channel's. By our own rule, the glass's valence edge passes over one filled level for every 20 anions, which in oxides usually puts it 0.2 to 0.7 eV under the highest, and with nitrogen can put it further. Its conduction edge passes over up to as many empty levels that are spread over fewer than ten atoms.", "run_times": ["r²SCAN and HSE06 on the channel in our DFT code, 2 runs (3 to 12 atoms): 22 to 28 s each on 16 vCPUs (AMD EPYC, Intel Xeon).", "melt, quench and vibrations of the glass with PET-MAD, 6 runs (143 atoms): 3,389 to 4,560 s each on 4 vCPUs (AMD EPYC).", "r²SCAN relaxation of the glass in our DFT code, 6 runs (143 atoms): 222 to 706 s each on 16 vCPUs (AMD EPYC).", "levels of the glass in our DFT code, once with HSE06 and twice with dielectric-dependent PBE0, 6 runs (143 atoms): 237 to 457 s each on 16 vCPUs (AMD EPYC, Intel Xeon).", "melt and quench of the film with PET-MAD, 16 runs (174 atoms): 1,191 to 3,802 s each on 4 vCPUs (AMD EPYC, Intel Xeon).", "relaxation of the sheet on the film with PET-MAD and D3, 16 runs (210 atoms): 469 to 1,260 s each on 4 vCPUs (AMD EPYC).", "r²SCAN+rVV10 relaxation of the stack in our DFT code, 16 runs (210 atoms): 71 to 200 s each on 16 vCPUs (AMD EPYC, Intel Xeon)."]}